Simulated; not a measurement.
{"formula": "KAgCdSe2", "space_group": "Cmme", "property": "electric field gradients and quadrupole couplings", "method": {"name": "r²SCAN+rVV10", "program": "dft", "known_error": "In our tests on 74 crystals, 83 quadrupole couplings of various elements lay typically 10% from the measured ones, and within 25% four times in five, though small ones can be far off."}, "notes": ["The gradients are for atoms at rest. Vzz is the tensor's principal value of largest size. A coupling is the size of eQVzz/h, for the isotope's tabulated quadrupole moment Q (Stone, IAEA, INDC(NDS)-0833, 2021).", "The remaining notes are on the crystal's structure and ground state.", "r²SCAN+rVV10 puts Cu's and Ag's filled d levels too high, so such a compound's gap is typically 0.6 to 1.1 eV too narrow, and can close."], "caution": "Some of these results are doubtful; see the notes after them.", "structure": {"cell": {"a": 6.271, "b": 14.329, "c": 6.095}, "sites": [["K", "4g", 0, 0.25, 0.2385], ["Ag", "4c", 0, 0, 0], ["Cd", "4b", 0.25, 0, 0.5], ["Se", "8m", 0, 0.1235, 0.7173]], "relaxed_in": "r²SCAN+rVV10", "starting_structure": "a calculated one, made by putting other elements into a structure from the Materials Project or the Crystallography Open Database and relaxing it with the learned potential PET-OMat"}, "values": {"sites": {"K": {"Vzz_1e21_V_per_m2": -0.25, "asymmetry": 0.4, "Vzz_axis": "along c", "isotope": "39K", "quadrupole_coupling_size_MHz": 0.36, "highest_NQR_line_MHz": 0.185}, "Ag": {"Vzz_1e21_V_per_m2": -20.8, "asymmetry": 0.33}, "Cd": {"Vzz_1e21_V_per_m2": 4.5, "asymmetry": 0.96}, "Se": {"Vzz_1e21_V_per_m2": 9.61, "asymmetry": 0.63}}}, "ground_state": {"method": "r²SCAN+rVV10", "program": "dft", "energy_above_hull_meV_per_atom": 41, "magnetic_order": "none"}, "notes_on_the_results": {"notes": ["Where the asymmetry is near 1, Vzz's sign and axis say little."]}, "run_times": {"this_property": ["r²SCAN+rVV10 single point with electric field gradients (10 atoms, 144 k-points): 43 s on 4 vCPUs (Intel Xeon)."]}}